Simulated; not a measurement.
{"molecule": "WO(OMe)", "what": "The cross section and rate for the ionisation of methoxooxotungsten by electrons, with its polarisability, in the gas", "formula": "CH3O2W", "ligands": {"OMe": "methoxo"}, "about": "Each species is calculated as one molecule in vacuum, in its lowest form found. Molecules are chosen to fill series, and some have never been made.", "series": ["The ions of MO(OMe), in the gas", "The ions of W(O)X, in the gas", "The ions of WOₙ(OMe), in the gas", "The ions of WO(OMe)ₙ, in the gas"], "method": {"structure": "The lowest form found of the neutral, a quartet, from starts that the learned potential OrbMol-v2 proposed. It was relaxed in ωB97X-D3(BJ), in PySCF.", "cross_section": "The binary-encounter-Bethe (BEB) model of Kim and Rudd (Phys. Rev. A 50, 3954), a formula with no fitted constant, on the binding and kinetic energies of Hartree–Fock orbitals from PySCF 2.15.1. Those are in def2-TZVP. The level with the largest share (92%) of the orbital that ωB97X-D3(BJ)'s ion lacks is moved to ωB97M-V's vertical ionisation energy, as is any that lies above that, and the others keep Hartree–Fock's energies, which are often too deep. The rates depend strongly on those levels, so they're rougher than the peak. It's the total over all the ions that a collision gives, but leaves out excitation followed by autoionisation. Orbitals of like energies are listed together. Atoms beyond Ne have that basis uncontracted, and SBKJC core potentials, after Huo and Kim (Chem. Phys. Lett. 319, 576). Ionisation from those cores is left out.", "on_G₀W₀'s_levels": "The same sum, on ωB97X-D3(BJ)'s orbitals in that basis, with their binding energies from PySCF's G₀W₀ (density-fitted, by analytic continuation), and with no level moved. Each estimates a band of the photoelectron spectrum, without spin–orbit coupling, though beyond about 20 eV a real band often breaks up into satellites. Levels that DFT puts deeper than 40 eV only keep DFT's energies, and are marked so. A level's make-up is Löwdin's, in the free atoms' orbitals. Each spin has levels of its own, which only roughly stand for the ion's multiplets.", "dipole_and_polarisability": "ωB97M-V without its VV10 term, in PySCF, with all electrons in x2c-TZVPPall and diffuse functions. The polarisability is the electronic part alone, from the dipole in small static fields."}, "checks_against_measurements": ["On 1 measured peak cross section of a transition metal's compound, BEB on Hartree–Fock's levels is off by 0.30 Å² (2.0%), but that is too few to judge. BEB on G₀W₀'s levels is off by 9.7%.", "The rates, and the cross sections away from the peak, aren't checked.", "On 23 measured first photoelectron bands of transition metals' compounds (mostly closed shells), G₀W₀ is off by a mean of 0.25 eV (2.6%) and at most 0.7 eV, which passes the limit of 5% that was set beforehand. Their deeper levels aren't checked.", "On 16 measured polarisabilities (of hydrides, halides, three metallocenes and OsO4), ωB97M-V is off by a mean of 0.31 Å³ (3.6%), which passes the limit of 6% that was set beforehand, as do its trends. It had no case like this one, so this counts as unchecked."], "vertical_ionisation_energy_eV": {"ωB97M-V": 8.52, "PBE0-D3(BJ)": 8.54, "r²SCAN-D4": 8.43, "B2GP-PLYP-D3(BJ)": 8.37, "CCSD(T)": 8.46}, "Hartree–Fock_orbitals_[binding_eV,kinetic_eV,electrons]": [[9.3, 27.8, 1, "moved to the ionisation energy"], [10.5, 46.4, 2], [12.3, 47.5, 1], [12.5, 49.0, 1], [12.9, 52.1, 2], [13.4, 51.9, 1], [13.5, 44.9, 1], [13.9, 60.2, 2], [14.3, 55.2, 1], [14.4, 61.7, 1], [17.4, 36.4, 4], [18.1, 50.3, 2], [25.4, 44.3, 2], [32.0, 79.4, 1], [33.5, 83.2, 1], [36.6, 71.6, 2], [51.6, 51.3, 2], [54.3, 49.0, 1], [56.6, 49.1, 3], [93.2, 36.9, 1], [96.1, 36.3, 1], [307.3, 436.0, 2], [559.4, 794.5, 4]], "BEB_cross_section_Å²": {"10 eV": 0.16, "12 eV": 0.511, "15 eV": 1.47, "20 eV": 3.52, "30 eV": 6.6, "50 eV": 9.26, "70 eV": 10.0, "100 eV": 10.0, "200 eV": 8.31, "500 eV": 5.07, "1000 eV": 3.12}, "its_peak": {"eV": 83, "Å²": 10.1}, "BEB_rate_coefficient_for_Maxwellian_electrons_m³_per_s": {"kT = 2 eV": {"value": 2.9e-16, "with_the_methods'_highest_and_lowest_ionisation_energies": [2.9e-16, 3.1e-16]}, "kT = 3 eV": {"value": 2.1e-15, "with_the_methods'_highest_and_lowest_ionisation_energies": [2.1e-15, 2.2e-15]}, "kT = 5 eV": {"value": 1.3e-14, "with_the_methods'_highest_and_lowest_ionisation_energies": [1.3e-14, 1.3e-14]}, "kT = 10 eV": {"value": 6.7e-14, "with_the_methods'_highest_and_lowest_ionisation_energies": [6.7e-14, 6.8e-14]}}, "on_G₀W₀'s_levels": {"G₀W₀_levels_[binding_eV,kinetic_eV,electrons,make-up]": [[8.6, 31.8, 1, "43% W 6s, 37% W 5d"], [8.7, 46.2, 1, "85% W 5d"], [9.0, 39.3, 1, "74% W 5d"], [11.4, 54.7, 4, "73% O 2p"], [11.8, 64.8, 1, "81% O 2p"], [12.1, 62.6, 1, "76% O 2p"], [12.5, 51.9, 3, "61% O 2p, 26% W 5d"], [12.8, 53.5, 1, "56% O 2p, 26% W 5d"], [16.1, 35.0, 4, "44% C 2p, 28% O 2p"], [16.6, 51.7, 2, "52% O 2p, 22% C 2p"], [22.7, 46.6, 2, "36% C 2s, 30% H 1s"], [27.6, 82.4, 2, "81% O 2s"], [31.1, 71.9, 2, "66% O 2s"], [47.8, 50.8, 2, "100% W 5p", "DFT's"], [49.9, 49.4, 4, "96% W 5p", "DFT's"], [84.9, 37.2, 2, "98% W 5s", "DFT's"], [281.2, 435.6, 2, "99% C 1s", "DFT's"], [523.1, 793.9, 4, "100% O 1s", "DFT's"]], "BEB_cross_section_Å²": {"10 eV": 0.315, "12 eV": 0.887, "15 eV": 2.38, "20 eV": 4.89, "30 eV": 8.33, "50 eV": 11.2, "70 eV": 11.9, "100 eV": 11.7, "200 eV": 9.6, "500 eV": 5.79, "1000 eV": 3.55}, "its_peak": {"eV": 78, "Å²": 12.0}, "BEB_rate_coefficient_for_Maxwellian_electrons_m³_per_s": {"kT = 2 eV": 4.9e-16, "kT = 3 eV": 3.3e-15, "kT = 5 eV": 1.9e-14, "kT = 10 eV": 8.8e-14}, "agreement": "Its first level, at 8.55 eV, is within 1% of ωB97M-V's vertical ionisation energy without its spin–orbit shift. Its peak is 18% above that on Hartree–Fock's levels, and its rate at kT = 3 eV is 55% above theirs."}, "in_ωB97M-V": {"dipole_moment_D": 3.75, "mean_polarisability_Å³": 9.82}, "atoms_in_ωB97X-D3(BJ)_Å": "W 0.000 0.000 0.000; O 0.830 -0.127 1.482; C -1.442 -2.069 -1.977; O -0.922 -0.908 -1.376; H -0.701 -2.874 -1.963; H -2.337 -2.400 -1.444; H -1.708 -1.849 -3.014", "run_times": ["ωB97X-D3(BJ) relaxations of a neutral species, with its vibrations, and its single points in four functionals and with spin–orbit coupling, and its ions at that structure, its Hartree–Fock orbitals and its dipole in small fields, in PySCF (7 atoms): 1,229 s on 4 vCPUs (AMD EPYC).", "ωB97X-D3(BJ) single points of a neutral and its cation, with the neutral's Hartree–Fock orbitals and G0W0 levels, in PySCF (7 atoms): 32 s on 4 vCPUs (Intel Xeon)."]}